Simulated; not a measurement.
{"formula": "La8Rh2Ir3", "space_group": "C2/m", "property": "Mössbauer parameters", "of": {"nucleus": "193Ir"}, "method": {"name": "r²SCAN", "program": "dft", "known_error": "These runs use's own PAW data, which differ from the ground state's."}, "notes": ["Spin–orbit coupling is left out, which can move the gradients at and beside Ir. In our tests it moved some heavy elements' by next to nothing, and Bi's in Bi₂Se₃ by over half.", "Where the asymmetry is near 1, the signs and Vzz's axis say little."], "structure": {"cell": {"a": 13.266, "b": 8.502, "c": 7.135, "beta": 90.18}, "sites": [["La", "4i", 0.1136, 0, 0.6694], ["La", "4i", 0.3839, 0, 0.3323], ["La", "8j", 0.1278, 0.2457, 0.1638], ["Rh", "4i", 0.2522, 0, 0.0091], ["Ir", "2a", 0, 0, 0], ["Ir", "4h", 0, 0.2584, 0.5]], "relaxed_in": "r²SCAN", "starting_structure": "a calculated one from the Alexandria database"}, "values": {"sites": {"Ir1": {"isomer_shift_mm_per_s": 3.4, "quadrupole_splitting_mm_per_s": 2.15, "Vzz_1e21_V_per_m2": 12.5, "asymmetry": 0.84, "Vzz_axis": "at 24° to its shortest bond (to La)"}, "Ir2": {"isomer_shift_mm_per_s": 3.61, "quadrupole_splitting_mm_per_s": 1.2, "Vzz_1e21_V_per_m2": 7.72, "asymmetry": 0.25, "Vzz_axis": "along b"}}, "mean_isomer_shift_mm_per_s": 3.54}, "ground_state": {"method": "r²SCAN", "program": "dft", "energy_above_hull_meV_per_atom": 31, "magnetic_order": "none"}, "notes_on_the_results": {"notes": ["The parameters are for atoms at rest. Velocities are for the γ ray of 73 keV. The splitting has the sign of eQVzz, for the ground level's tabulated quadrupole moment Q of +751 mb (Stone, IAEA, INDC(NDS)-0833, 2021). A site's number counts its element's sites in the structure's order.", "By Löwdin's projections in the DFT code, Ir1's d orbitals hold 8.11 electrons, and dxy + dx²−y² − (dxz + dyz)/2 − dz² is −0.01, with z along the axis of Vzz; Ir2's d orbitals hold 8.15 electrons, and dxy + dx²−y² − (dxz + dyz)/2 − dz² is 0.00, with z along the axis of Vzz. These counts move charge from anions to cations, so they compare only between sites with like neighbours, and to about 0.03 electron. A positive imbalance makes Vzz more positive, but uneven p orbitals, which aren't counted, often outweigh it.", "The isomer shift is against Ir metal, from the density at the nucleus by a straight line that is fitted to the measured shifts of 7 sites. So few sites make the known error itself unsure, and five of them are complex ions, which we calculated in salts of our own choice."]}, "run_times": {"this_property": ["r²SCAN single point with electric field gradients (13 atoms, 480 k-points): 1.7 min on 16 vCPUs (Intel Xeon).", "r²SCAN single point with electric field gradients on a coarser k-mesh as a check (13 atoms, 240 k-points): 2.4 min on 4 vCPUs (Intel Xeon).", "r²SCAN single point (13 atoms, 240 k-points): 30 s on 16 vCPUs (AMD EPYC).", "Together these used 45 vCPU-minutes."]}}